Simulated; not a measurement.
{"formula": "SrCu2(BO3)2", "space_group": "I-42m", "property": "lattice thermal conductivity", "of": {"temperature_K": 600}, "method": {"name": "the phonons' Boltzmann equation with three-phonon, four-phonon and isotope scattering but none by spins, and wave-like tunnelling between branches, on forces from r²SCAN", "program": "The DFT code, phono3py 4.13 and FourPhonon 1.3, with our own scripts for the force constants", "known_error": "In our tests near 300 K, some in PBEsol, crystals that were too anharmonic for this method or had imaginary modes came out at 0.3 to 4 times the measured value."}, "notes": ["An element's sites are numbered in the order in which the structure lists them.", "Wavevectors q are in the reciprocal axes of the conventional cell.", "The remaining notes are on the crystal's structure and ground state.", "A non-collinear magnetic order, of which none was calculated, may be lower.", "r²SCAN can choose the wrong magnetic order, or give one to a crystal that really has none."], "caution": "Some of these results are doubtful; see the notes after them.", "structure": {"cell": {"a": 8.999, "c": 6.682}, "sites": [["Sr", "4c", 0, 0.5, 0], ["Cu", "8i", 0.1148, 0.1148, 0.2233], ["B", "8i", 0.2042, 0.2042, 0.7581], ["O", "8i", 0.0982, 0.0982, 0.787], ["O", "16j", 0.1462, 0.328, 0.2447]], "relaxed_in": "r²SCAN", "starting_structure": "a measured one from the Crystallography Open Database"}, "values": {"conductivity_W_per_m_K": null}, "ground_state": {"method": "r²SCAN", "program": "dft", "energy_above_hull_meV_per_atom": 35, "magnetic_order": "antiferromagnetic"}, "notes_on_the_results": {"notes": ["The conductivity isn't settled, since the calculation gives its phonons a mean width of 20.2% of their frequencies, counting none as over 100%, which is too wide for the method, whose limit is 8%. That width may be the method's error, since the crystal has stiff bonds, with phonons up to 1423 cm⁻¹, and where such bonds swing, as in a molecular ion, this method can overstate four-phonon scattering. Without four-phonon scattering, whose calculated rates are unsure once they are so high, the mean width would be 5.7%. The fitted force constants give no imaginary phonon.", "The solution itself came to 0.97 W/(m K), as a mean over directions. That and the figures below may be far off, and count as no values. In our tests, crystals that were too anharmonic mostly came out at 0.4 to 0.9 times their measured conductivities, but CuI at 4 times. The force constants were fitted to the forces in 64 randomly displaced supercells, with Born charges found by perturbation theory with PBEsol+U, on the crystal as relaxed in that, with a U of 7 eV on Cu.", "By direction, the solution came to 1.26 W/(m K) in the plane of a and b, and 0.41 along c.", "The forces are those of the antiferromagnetic state that was calculated, at 0 K. Its spins then have less symmetry than the crystal, so the fit averages the force constants over their domains, and misses the harmonic forces by 0.5%. Heat that the spins carry is left out, and so is their scattering of phonons. That scattering would lower the lattice's part, above all where the spins are disordered. In our test at 300 K, MnF₂, MnO and MnTe, and NiO and Fe₂O₃ with a U, came out at 0.7 to 1.4 times their measured conductivities, but Cr₂O₃ at 3.4 times.", "The heat capacity is 2.90 MJ/(m³ K). In displacements as large as classical thermal motion's, the cubic forces are 21% of the harmonic ones. The strongest bonds set that figure, which says little of a loosely held atom. Over all the modes, most of which carry little heat, the phonons' widths are on average 20.2% of their frequencies, and would be 5.7% without four-phonon scattering. Four-phonon collisions make 49% of the scattering of those that carry the heat.", "Half of the heat is carried by phonons below 177 cm⁻¹, and nine tenths below 458, in a spectrum that reaches 1423 and whose widest gap runs from 957 to 1201. Half is carried by free paths of over 0.57 nm, in modes that hold 7.2% of the heat capacity. Half is carried by phonons that are faster than 2.3 km/s, and half by those that live longer than 0.26 ps. These medians follow whichever modes still carry the heat, so more scattering can raise them. Those figures are of the mean over directions. In the worst one, half of the heat is carried by modes that hold 3.1% of the heat capacity, and the carriers' velocities have a median component that way of 1.8 km/s, and their lifetimes a median of 0.23 ps. In the best, those are 3.3%, 1.9 km/s and 0.28 ps.", "By frequency, in steps of 100 cm⁻¹ from zero, the shares of the heat are 27, 31, 11, 9, 12, 0 and 7%, with 2% above 700. By branch, counted from the lowest at each wavevector, the first 6 carry 2, 2, 13, 6, 3 and 1%, and the other 60 together 74%.", "These are the 8 modes with the largest shares of the heat on this mesh of 250 wavevectors, each with its number of equivalent wavevectors, its frequency, speed and lifetime, and their joint share: branch 3 at q = (2/5, 1/5, 2/5), ×16, 75 cm⁻¹, 3.0 km/s, 1.0 ps, 2.8%; branch 4 at q = (1/5, 0, 1/5), ×8, 65 cm⁻¹, 6.4 km/s, 0.23 ps, 2.1%; branch 5 at q = (2/5, 2/5, 1/5), ×8, 86 cm⁻¹, 3.2 km/s, 1.3 ps, 2.0%; branch 3 at q = (2/5, 0, 1/5), ×8, 69 cm⁻¹, 3.8 km/s, 0.80 ps, 1.9%; branch 3 at q = (2/5, 2/5, 2/5), ×8, 88 cm⁻¹, 2.8 km/s, 1.3 ps, 1.5%; branch 3 at q = (2/5, 0, 2/5), ×8, 71 cm⁻¹, 3.0 km/s, 1.0 ps, 1.4%; branch 36 at q = (3/5, 1/5, 1/5), ×16, 394 cm⁻¹, 3.0 km/s, 0.42 ps, 1.0%; branch 4 at q = (1/5, 0, 2/5), ×8, 71 cm⁻¹, 4.9 km/s, 0.25 ps, 0.9%. The modes nearest Γ also stand for the longer waves that the mesh misses, so their shares, and those of the lowest frequencies, depend on the mesh. The four-phonon rates are sampled at random, so the lifetime and share of a mode that is scattered mostly that way can be far off.", "It would be 104% higher without four-phonon scattering, 1% higher with one isotope of each element, and 1% higher by relaxation times. The rise without four-phonon scattering is more than those collisions' share suggests, partly since it rests on modes with little other scattering, which are sampled coarsely. Tunnelling between modes gives 62% of it, or 0.60 W/(m K), which is left out of the shares of the heat above. In grains of 100 nm, whose walls scatter every phonon, it is 0.97 W/(m K), or 100% as much. Of the heat in those grains, tunnelling aside, half is carried below 178 cm⁻¹ and nine tenths below 459, and the lowest three branches carry 17%. With the bulk crystal's tunnelling, the conductivity within such a grain is 1.25 W/(m K) along a, 1.25 along b and 0.41 along c. Tunnelling isn't calculated again for the mean values without four-phonon scattering, with one isotope of each element and in grains, but is held at 0.60 W/(m K).", "By the fitted force constants, the lowest optical mode at Γ is 42 cm⁻¹, moving the atoms mostly along c, with 71% of its kinetic energy on Cu and 28% on O (26% on O1); and the lowest mode of the waves that double the cell, at q = (1/2, 1/2, 0), is 37 cm⁻¹, moving the atoms mostly along c, with 45% of its kinetic energy on Sr, 32% on O (29% on O2) and 18% on Cu. Under 40 cm⁻¹ the fit can be off by tens of cm⁻¹, and can hide a weak instability.", "At 600 K its phonons are strongly damped. Heat then also shifts their frequencies, which is left out, and can change the value by a third or more. The widths and the four-phonon share may be too high, and the conductivity too low, since the crystal has stiff bonds, with phonons up to 1423 cm⁻¹, and where such bonds swing, as in a molecular ion, this method can overstate four-phonon scattering.", "A separate calculation of its harmonic spectrum, by frozen waves, found no imaginary mode at its own wavevectors.", "The remaining notes are on the crystal's structure and ground state.", "Without a U, the gap in r²SCAN of a compound with moments on an open d shell can be several times too narrow."]}, "run_times": {"this_property": ["Drawing of randomly displaced supercells: 3 s on 4 vCPUs (AMD EPYC).", "r²SCAN single point, 68 runs (spin-polarised): from 25 s (66 atoms, 9 k-points) to 92 s (110 atoms, 12 k-points) on 16 vCPUs (AMD EPYC), summing to 53 min.", "PBEsol+U single point, 4 runs (22 atoms, spin-polarised): from 14 s (3×3×3 k-mesh, light settings) to 38 s (32 k-points) on 4 vCPUs (AMD EPYC), summing to 95 s.", "PBEsol+U single point (22 atoms, 192 k-points, spin-polarised): 37 s on 16 vCPUs (AMD EPYC).", "PBEsol+U search for the lowest filling of the orbitals, 2 runs (22 atoms, 16 k-points, spin-polarised, light settings): 16 to 26 s each on 4 vCPUs (AMD EPYC).", "PBEsol+U relaxation (22 atoms, 32 k-points, spin-polarised, 7 steps): 26 s on 16 vCPUs (AMD EPYC).", "PBEsol+U single point with band energies, 2 runs (22 atoms, 192 k-points, spin-polarised): 38 s (bands at 78 k-points) and 49 s (bands at 61 k-points) on 16 vCPUs (AMD EPYC).", "PBEsol+U DFPT permittivity and Born charges with their ground state (22 atoms, 72 k-points, 192-point k-mesh for the field's response in a reduced basis, spin-polarised): 5.9 min on 16 vCPUs (AMD EPYC).", "phono3py and FourPhonon, phonon Boltzmann transport with three-phonon scattering and randomly sampled four-phonon processes, after a fit of force constants to given forces (22 atoms, 250 three-phonon q-points): 3.2 min on 16 vCPUs (Intel Xeon).", "Together these used 18 vCPU-hours."]}}